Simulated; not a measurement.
{"formula": "CsSnI3", "space_group": "Pnma", "property": "relaxed structure and ground state", "method": {"name": "PBEsol", "program": "dft", "in_general": "The crystal is relaxed with density functional theory in a plane-wave PAW code, using PBEsol, a GGA functional, with spin. DFT starts from a learned potential's guess (PET-MAD or PET-OMat) where that lies near the starting structure, and from the starting structure too where the guess goes far. A few collinear magnetic orders are tried wherever a moment survives, and the relaxation keeps the starting symmetry unless such an order lowers it. All this is at 0 K, for perfectly ordered crystals, without zero-point energy, spin–orbit coupling, a Hubbard U or long-range dispersion forces.", "caveats": ["Spin–orbit coupling, which is left out, may narrow this gap. In our tests on 207 iodides, pooled over methods from PBE and r²SCAN to hybrids and G₀W₀, it took 0.2 eV off the gap in the median, and up to 0.5.", "Two forms have this group. This is the black perovskite, and the yellow form is calculated apart."]}, "values": {"volume_Å3_per_atom": 44.99, "density_g_per_cm3": 4.67, "formation_energy_eV_per_atom": -0.94, "band_gap_eV": 0.56, "least_direct_gap_eV": 0.56, "magnetic_order": "none"}, "structure": {"cell": {"a": 8.787, "b": 12.241, "c": 8.365}, "sites": [["Cs", "4c", 0.0685, 0.25, 0.5241], ["Sn", "4a", 0, 0, 0], ["I", "4c", -0.0019, 0.25, 0.0616], ["I", "8d", 0.2022, 0.5316, 0.302]], "relaxed_in": "PBEsol", "starting_structure": "a calculated one from the Materials Project", "before_relaxation": {"space_group": "Pnma", "cell": {"a": 8.678, "b": 12.624, "c": 8.73}, "sites": [["Cs", "4c", 0.005, 0.25, 0.4906], ["Sn", "4a", 0, 0, 0], ["I", "4c", 0.0004, 0.25, 0.0198], ["I", "8d", 0.2024, 0.5083, 0.2972]]}}, "notes_on_the_results": {"notes": ["Relaxed CsSnI₃: space group Pnma, 20 atoms in the primitive cell, 44.99 Å³ per atom, 4.67 g/cm³", "Neighbours: Cs has 9 I at 3.84 to 4.54 Å [1 more I at 5.06 Å]. Sn has 6 I (2 at 3.10, 2 at 3.11 and 2 at 3.12 Å) [SnI₆ octahedron]. I1 has 2 Sn at 3.10 Å (161° apart) and 3 Cs (1 at 3.84, 1 at 3.92 and 1 at 4.54 Å). I2 has 2 Sn at 3.11 and 3.12 Å (153° apart) and 3 Cs (1 at 3.86, 1 at 4.07 and 1 at 4.09 Å).", "DFT ends in this structure both from the starting structure and from a learned potential's guess.", "Formation energy: −0.940 eV per atom, from bcc Cs (space group Im-3m), white Sn (space group I4_1/amd; PBEsol puts this form 26 meV per atom lower than grey Sn) and solid I₂ (space group Cmce).", "Magnetism: no moments survive from a start with parallel spins.", "Band gap (PBEsol): 0.56 eV, direct, at Γ. Spin–orbit coupling, which is left out, may narrow this gap. In our tests on 207 iodides, pooled over methods from PBE and r²SCAN to hybrids and G₀W₀, it took 0.2 eV off the gap in the median, and up to 0.5."]}, "run_times": {"this_calculation": ["PBEsol single point, 2 runs (20 atoms, 18 k-points, spin-polarised): 2.2 min each on 4 vCPUs (Intel Xeon).", "PBEsol relaxation, 3 runs (20 atoms): from 15 s (24 k-points, 6 steps) to 16 s (54 k-points, 2 steps) on 16 vCPUs (AMD EPYC), summing to 47 s.", "PBEsol single point with band energies (20 atoms, 24 k-points, bands at 52 k-points): 60 s on 16 vCPUs (AMD EPYC).", "PBEsol single point with band energies (20 atoms, 24 k-points, bands at 4 k-points): 85 s on 4 vCPUs (Intel Xeon).", "Together these used 52 vCPU-minutes."]}}